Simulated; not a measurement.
{"formula": "NaZnUN3", "space_group": "P2_1/m", "property": "spin–orbit splittings at the band edges", "method": {"name": "r²SCAN with spin–orbit coupling", "program": "dft", "known_error": "In our tests on 11 semiconductors with no atom heavier than tellurium, r²SCAN's split-off energies were typically 5% under the measured ones (in Carrier and Wei, arXiv:cond-mat/0403409), while its gaps are usually too narrow, and its spin splittings have had only one test against measurement (Sakano et al., arXiv:1205.3005)."}, "notes": ["The bands, and so the gap, were made self-consistent with spin–orbit coupling, with no atom moved.", "The crystal has an inversion, which with time reversal keeps every level twofold, so no band's spins are split.", "Coordinates of k are in the reciprocal axes of the conventional cell.", "The remaining notes are on the crystal's structure and ground state.", "One of its competing phases is an azide, and r²SCAN makes azides too stable beside N₂. So an azide can seem stable though the real one would release energy by giving off N₂.", "In our tests against measurement, r²SCAN bound U₂N₃ too strongly, by 0.12 to 0.15 eV per atom, though it had UN's formation energy right.", "The gap in r²SCAN is typically 20 to 30% too narrow, by our tests.", "With spin–orbit coupling a gap in r²SCAN is usually too narrow, so it needn't be nearer the real one than the gap without."], "structure": {"cell": {"a": 5.914, "b": 3.532, "c": 8.237, "beta": 100.84}, "sites": [["Na", "2e", 0.1178, 0.25, 0.1816], ["Zn", "2e", 0.8199, 0.25, 0.4635], ["U", "2e", 0.3814, 0.25, 0.8198], ["N", "2e", 0.0567, 0.25, 0.6633], ["N", "2e", 0.5256, 0.25, 0.3057], ["N", "2e", 0.6881, 0.25, 0.0203]], "relaxed_in": "r²SCAN", "starting_structure": "a calculated one from the Alexandria database"}, "values": {"r²SCAN_gap_without_the_coupling_eV": 1.11, "r²SCAN_gap_with_the_coupling_eV": 1.01, "valence_top_at": "Γ", "conduction_bottom_at": "zone-boundary point k = (0.5, 0, 0)", "valence_spin_splitting_meV": 0, "valence_spin_splitting_coefficient_α_eV_Å": 0, "conduction_spin_splitting_meV": 0, "conduction_spin_splitting_coefficient_α_eV_Å": 0}, "ground_state": {"method": "r²SCAN", "program": "dft", "energy_above_hull_meV_per_atom": 40, "magnetic_order": "none"}, "notes_on_the_results": {"notes": ["Without the coupling, neither edge is a threefold level that lies clear of the other bands, so no split-off energy is given."]}, "run_times": {"this_property": ["r²SCAN+SOC single point with band energies (12 atoms, 60 k-points, with a search for the band edges over many further k-points): 8 s on 16 vCPUs (Intel Xeon)."]}}